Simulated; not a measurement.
{"formula": "Co2CrGa", "space_group": "Fm-3m", "property": "surface energy and work function", "of": {"face": "(1 1 1)", "terminations": ["half a plane of Co, with Cr at 0.82 Å beneath it as cut", "half a plane of Co, with Ga at 0.82 Å beneath it as cut"]}, "method": {"name": "r²SCAN on a slab", "program": "dft", "known_error": "In our r²SCAN tests on four faces of Fe and Ni, work functions were 0.25 to 1.0 eV too low, and Fe's mean surface energy matched measurement; other magnets' are untested."}, "notes": ["Those differ slightly, which adds to the error of any difference between the runs, and can by itself fail a check.", "The surface stress is rough: in our test on one face of a metal, it went from 0.8 to 1.9 N/m with the mesh and the thickness.", "The moments are sizes, for each element's outermost atoms, however deep those lie. Each is within a sphere whose radius is about 0.4 of its atom's shortest bond, so a change in that bond at the face changes the value by that alone.", "The cut leaves half of one plane on each side, and a face that ends in a whole plane can have very different values.", "The cut breaks 21.5 Co–Co (2.84 Å), 21.5 Co–Cr (2.46 Å), 21.5 Co–Ga (2.46 Å) and 21.5 Cr–Ga (2.84 Å) bonds per nm², for the two new faces together.", "The slab's two sides differ, so its energy and stress are their means, and any pair of numbers is in the order of the terminations.", "The slab is bare and stoichiometric. A learned potential (PET-OMat) chose its cut and starting positions, from which r²SCAN relaxed it, with its middle held. A reconstruction may have been missed, and no other thickness was tried.", "The remaining notes are on the crystal's structure and ground state.", "r²SCAN puts the magnetic metals Cr, Fe and Co too low in energy beside many of their compounds, so one that has been made can seem unstable, most of all where that element is among its competing phases.", "r²SCAN can give a metal moments that are too large, or that the real one lacks, and can choose the wrong order."], "caution": "Some of these results are doubtful; see the notes after them.", "structure": {"cell": {"a": 5.674}, "sites": [["Co", "8c", 0.25, 0.25, 0.25], ["Cr", "4a", 0, 0, 0], ["Ga", "4b", 0.5, 0.5, 0.5]], "relaxed_in": "r²SCAN", "starting_structure": "a measured one from the Crystallography Open Database", "slab": {"atoms": 32, "thickness_A": 13.1, "surface_cell": {"a": 4.01, "b": 6.95, "gamma": 90.0}}}, "values": {"mean_surface_energy_J_per_m2": 2.62, "work_function_eV": [4.11, 4.05], "mean_tensile_surface_stress_averaged_over_directions_N_per_m": 0.2, "outer_atoms_move_out_from_slab_middle_A": [{"Co": -0.06}, {"Co": -0.2}], "moment_within_spheres_of_topmost_atoms_μB": [{"Co": 1.59, "Cr": {"least": 2.45, "greatest": 3.07}}, {"Co": 1.81, "Cr": 1.83}], "their_moment_within_spheres_in_the_crystal_μB": [{"Co": 0.85, "Cr": 1.65}, {"Co": 0.85, "Cr": 1.65}]}, "ground_state": {"method": "r²SCAN", "program": "dft", "energy_above_hull_meV_per_atom": 35, "magnetic_order": "ferromagnetic"}, "notes_on_the_results": {"notes": ["The slab was started in the crystal's magnetic order, and no other was tried, but the spins of some Co atoms near a face turned over.", "Another cut of this face gives 2.52 J/m², as the mean of its two sides.", "Another cut of this face gives 2.73 J/m².", "The remaining notes are on the crystal's structure and ground state.", "Its volume ends 7% smaller than in the measured structure from which it began, which is beyond the usual error."]}, "run_times": {"this_property": ["The learned potential PET-OMat, first guess at the structure, which DFT may not use (4 atoms): 9 s on 4 vCPUs (AMD EPYC).", "The learned potential PET-OMat, screening and relaxations of candidate slabs, 3 runs (at most 96 atoms): from 26 s (1 face) to 44 s (7 faces) on 16 vCPUs, summing to 97 s.", "r²SCAN relaxation in a fixed cell (24 atoms, 63 k-points, spin-polarised, cell with vacuum, 6 steps): 69 s on 16 vCPUs (AMD EPYC).", "r²SCAN single point, 4 runs (spin-polarised): from 50 s (4 atoms, 4,508 k-points) to 8.8 min (24 atoms, 140 k-points, cell with vacuum) on 4 vCPUs (Intel Xeon), summing to 13 min.", "r²SCAN single point, 5 runs (spin-polarised): from 30 s (16 atoms, 196 k-points, cell with vacuum) to 2.6 min (32 atoms, 112 k-points, cell with vacuum) on 16 vCPUs, summing to 6.5 min.", "r²SCAN relaxation in a fixed cell, with its SCF unconverged (16 atoms, 81 k-points, spin-polarised, cell with vacuum, 2 steps): 4.7 min on 16 vCPUs (Intel Xeon).", "r²SCAN relaxation in a fixed cell, 3 runs (spin-polarised, cell with vacuum): from 4.1 min (16 atoms, 81 k-points, 5 steps) to 20 min (32 atoms, 54 k-points, 6 steps) on 16 vCPUs, summing to 35 min.", "r²SCAN relaxation in a fixed cell (32 atoms, 54 k-points, spin-polarised, cell with vacuum, 7 steps): 2.1 min on 16 vCPUs (AMD EPYC).", "Together these used 15 vCPU-hours.", "These runs were for 5 cuts of its faces together."]}}